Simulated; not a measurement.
{"formula": "La2Ru2Sn2N", "space_group": "C2/m", "property": "plasma frequency and Fermi velocity", "method": {"name": "r²SCAN", "program": "The DFT code and BoltzTraP2 26.3.1", "known_error": "In our tests on 28 metals, its plasma frequencies missed the measured ones by 13% in the median and were mostly too high, most of all in the magnets Fe and FeSn, at 1.7 and 2.6 times the measured."}, "notes": ["BoltzTraP2 interpolated the bands from 946 irreducible k-points. The sums over the Fermi surface are at 300 K, without spin–orbit coupling. The plasma frequency is Drude's, unscreened. All electrons are taken to have one mean free path λ, which isn't calculated. Correlations that make electrons heavier are left out."], "values": {"plasma_frequency_eV": 2.33, "rms_fermi_velocity_1e5_m_per_s": 3.01, "resistivity_times_mean_free_path_1e-16_ohm_m2": 30.1, "lowest_plasma_frequency_eV": 1.41, "highest_plasma_frequency_eV": 3.06, "resistivity_times_mean_free_path_along_best_axis_1e-16_ohm_m2": 19.5, "resistivity_times_mean_free_path_along_worst_axis_1e-16_ohm_m2": 63.3}, "structure": {"cell": {"a": 11.909, "b": 4.26, "c": 7.614, "beta": 127.8}, "sites": [["La", "4i", 0.4505, 0, 0.7279], ["Ru", "4i", 0.1791, 0, 0.0651], ["Sn", "4i", 0.1657, 0, 0.702], ["N", "2a", 0, 0, 0]], "relaxed_in": "r²SCAN", "starting_structure": "a calculated one from the Alexandria database"}, "ground_state": {"method": "r²SCAN", "program": "dft", "energy_above_hull_meV_per_atom": 74, "magnetic_order": "none"}, "notes_on_the_results": {"notes": ["The plasma frequency is 3.06 eV along b, 2.23 at 18° from the normal to the bc plane and 1.41 at 18° from c, with a root mean square of 2.33. On their own k-mesh, these sums have 0.50 states per eV and atom at the Fermi level.", "The resistivity times λ is 19.5 × 10⁻¹⁶ Ω m² along b, 30.9 at 20° from the normal to the bc plane and 63.3 at 20° from c, with a harmonic mean of 30.1."]}, "run_times": {"this_property": ["r²SCAN single point with band energies, 5 runs (7 atoms, 288 k-points): from 9 s (bands at 137 k-points) to 21 s (bands at 946 k-points) on 16 vCPUs (AMD EPYC), summing to 75 s.", "BoltzTraP2, band interpolation and Boltzmann transport, 3 runs (7 atoms, 5 bands): from 3 s (137 irreducible k-points) to 6 s (946 irreducible k-points) on 4 vCPUs (AMD EPYC), summing to 14 s.", "Together these used 21 vCPU-minutes."]}}